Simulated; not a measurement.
{"formula": "C19H12BrN3O2", "space_group": "P-1", "property": "electric field gradients and quadrupole couplings", "method": {"name": "r²SCAN+rVV10", "program": "dft", "known_error": "In our tests on 74 crystals, 83 quadrupole couplings of various elements lay typically 10% from the measured ones, and within 25% four times in five, though small ones can be far off."}, "notes": ["The gradients are for atoms at rest. Vzz is the tensor's principal value of largest size. A coupling is the size of eQVzz/h, for the isotope's tabulated quadrupole moment Q (Stone, IAEA, INDC(NDS)-0833, 2021). A site's number counts its element's sites in the structure's order.", "Our tests had no ²H, and no ¹⁴N in a molecule. Where water or a CH₃, NH₃ or NH₄ group turns, a measured coupling is an average, and can be far smaller."], "caution": "Some of these results are doubtful; see the notes after them.", "values": {"sites": {"C1": {"Vzz_1e21_V_per_m2": 3.19, "asymmetry": 0.25}, "C2": {"Vzz_1e21_V_per_m2": 2.93, "asymmetry": 0.28}, "C3": {"Vzz_1e21_V_per_m2": 2.58, "asymmetry": 0.12}, "C4": {"Vzz_1e21_V_per_m2": 2.69, "asymmetry": 0.03}, "C5": {"Vzz_1e21_V_per_m2": 2.53, "asymmetry": 0.23}, "C6": {"Vzz_1e21_V_per_m2": 2.16, "asymmetry": 0.38}, "C7": {"Vzz_1e21_V_per_m2": -2.99, "asymmetry": 0.72}, "C8": {"Vzz_1e21_V_per_m2": -2.1, "asymmetry": 0.63}, "C9": {"Vzz_1e21_V_per_m2": -2.89, "asymmetry": 0.29}, "C10": {"Vzz_1e21_V_per_m2": -3.13, "asymmetry": 0.07}, "C11": {"Vzz_1e21_V_per_m2": 3.11, "asymmetry": 0.17}, "C12": {"Vzz_1e21_V_per_m2": -2.46, "asymmetry": 0.13}, "C13": {"Vzz_1e21_V_per_m2": 2.73, "asymmetry": 0.24}, "C14": {"Vzz_1e21_V_per_m2": 2.0, "asymmetry": 0.81}, "C15": {"Vzz_1e21_V_per_m2": 3.41, "asymmetry": 0.25}, "C16": {"Vzz_1e21_V_per_m2": 2.95, "asymmetry": 0.18}, "C17": {"Vzz_1e21_V_per_m2": -3.62, "asymmetry": 0.65}, "C18": {"Vzz_1e21_V_per_m2": 2.74, "asymmetry": 0.08}, "C19": {"Vzz_1e21_V_per_m2": 2.51, "asymmetry": 0.21}, "H1": {"Vzz_1e21_V_per_m2": 2.64, "asymmetry": 0.07, "isotope": "2H", "quadrupole_coupling_size_MHz": 0.182, "highest_NQR_line_MHz": 0.14}, "H2": {"Vzz_1e21_V_per_m2": 2.82, "asymmetry": 0.03, "isotope": "2H", "quadrupole_coupling_size_MHz": 0.195, "highest_NQR_line_MHz": 0.148}, "H3": {"Vzz_1e21_V_per_m2": 2.9, "asymmetry": 0.07, "isotope": "2H", "quadrupole_coupling_size_MHz": 0.2, "highest_NQR_line_MHz": 0.154}, "H4": {"Vzz_1e21_V_per_m2": 2.87, "asymmetry": 0.08, "isotope": "2H", "quadrupole_coupling_size_MHz": 0.198, "highest_NQR_line_MHz": 0.153}, "H5": {"Vzz_1e21_V_per_m2": 2.89, "asymmetry": 0.05, "isotope": "2H", "quadrupole_coupling_size_MHz": 0.199, "highest_NQR_line_MHz": 0.152}, "H6": {"Vzz_1e21_V_per_m2": 2.9, "asymmetry": 0.08, "isotope": "2H", "quadrupole_coupling_size_MHz": 0.2, "highest_NQR_line_MHz": 0.154}, "H7": {"Vzz_1e21_V_per_m2": 2.87, "asymmetry": 0.04, "isotope": "2H", "quadrupole_coupling_size_MHz": 0.198, "highest_NQR_line_MHz": 0.151}, "H8": {"Vzz_1e21_V_per_m2": 2.88, "asymmetry": 0.06, "isotope": "2H", "quadrupole_coupling_size_MHz": 0.199, "highest_NQR_line_MHz": 0.152}, "H9": {"Vzz_1e21_V_per_m2": 2.88, "asymmetry": 0.08, "isotope": "2H", "quadrupole_coupling_size_MHz": 0.199, "highest_NQR_line_MHz": 0.153}, "H10": {"Vzz_1e21_V_per_m2": 2.9, "asymmetry": 0.03, "isotope": "2H", "quadrupole_coupling_size_MHz": 0.201, "highest_NQR_line_MHz": 0.152}, "H11": {"Vzz_1e21_V_per_m2": 2.82, "asymmetry": 0.06, "isotope": "2H", "quadrupole_coupling_size_MHz": 0.195, "highest_NQR_line_MHz": 0.149}, "H12": {"Vzz_1e21_V_per_m2": 2.93, "asymmetry": 0.08, "isotope": "2H", "quadrupole_coupling_size_MHz": 0.202, "highest_NQR_line_MHz": 0.156}, "O1": {"Vzz_1e21_V_per_m2": -22.3, "asymmetry": 0.65, "isotope": "17O", "quadrupole_coupling_size_MHz": 13.8, "highest_NQR_line_MHz": 3.88}, "O2": {"Vzz_1e21_V_per_m2": -22.0, "asymmetry": 0.69, "isotope": "17O", "quadrupole_coupling_size_MHz": 13.6, "highest_NQR_line_MHz": 3.79}, "N1": {"Vzz_1e21_V_per_m2": -2.4, "asymmetry": 0.09, "isotope": "14N", "quadrupole_coupling_size_MHz": 1.18, "highest_NQR_line_MHz": 0.916}, "N2": {"Vzz_1e21_V_per_m2": -7.47, "asymmetry": 0.18, "isotope": "14N", "quadrupole_coupling_size_MHz": 3.69, "highest_NQR_line_MHz": 2.94}, "N3": {"Vzz_1e21_V_per_m2": -7.47, "asymmetry": 0.09, "isotope": "14N", "quadrupole_coupling_size_MHz": 3.69, "highest_NQR_line_MHz": 2.86}, "Br": {"Vzz_1e21_V_per_m2": 72.4, "asymmetry": 0.12, "Vzz_axis": "towards a neighbouring C", "isotope": "79Br", "quadrupole_coupling_size_MHz": 540, "highest_NQR_line_MHz": 271}}}, "structure": {"cell": {"a": 7.445, "b": 9.906, "c": 11.883, "alpha": 70.08, "beta": 76.43, "gamma": 91.21}, "sites": [["C", "2i", 0.0729, 0.1364, 0.3269], ["C", "2i", 0.0845, 0.081, 0.2334], ["C", "2i", 0.1466, 0.5128, 0.138], ["C", "2i", 0.1561, 0.529, 0.2493], ["C", "2i", 0.1673, 0.6313, 0.0299], ["C", "2i", 0.1869, 0.6642, 0.2566], ["C", "2i", 0.1976, 0.0992, 0.4004], ["C", "2i", 0.1988, 0.7678, 0.0354], ["C", "2i", 0.2082, 0.7819, 0.1479], ["C", "2i", 0.2216, 0.9911, 0.2144], ["C", "2i", 0.2357, 0.2005, 0.811], ["C", "2i", 0.2398, -0.0033, 0.9968], ["C", "2i", 0.2698, 0.3449, 0.736], ["C", "2i", 0.274, 0.1519, 0.9275], ["C", "2i", 0.3333, 0.0091, 0.3828], ["C", "2i", 0.3456, 0.9551, 0.2887], ["C", "2i", 0.3411, 0.4425, 0.7791], ["C", "2i", 0.351, 0.2528, 0.9666], ["C", "2i", 0.3832, 0.3982, 0.893], ["H", "2i", 0.0139, 0.8955, 0.8235], ["H", "2i", 0.0331, 0.7951, 0.6551], ["H", "2i", 0.123, 0.4052, 0.1363], ["H", "2i", 0.1376, 0.4341, 0.3322], ["H", "2i", 0.1591, 0.6193, 0.9438], ["H", "2i", 0.1908, 0.6759, 0.3433], ["H", "2i", 0.1814, 0.1232, 0.7781], ["H", "2i", 0.2394, 0.3797, 0.6464], ["H", "2i", 0.3916, 0.2194, 0.0529], ["H", "2i", 0.4289, 0.9823, 0.4406], ["H", "2i", 0.4522, 0.8865, 0.2719], ["H", "2i", 0.4445, 0.4756, 0.9228], ["O", "2i", 0.0638, 0.2331, 0.5169], ["O", "2i", 0.2964, 0.1201, 0.5642], ["N", "2i", 0.1851, 0.1548, 0.5004], ["N", "2i", 0.2216, 0.9016, 0.944], ["N", "2i", 0.2323, 0.9301, 0.1219], ["Br", "2i", 0.3866, 0.6415, 0.678]], "relaxed_in": "r²SCAN+rVV10", "starting_structure": "a measured one from the Crystallography Open Database"}, "ground_state": {"method": "r²SCAN+rVV10", "program": "dft", "energy_above_hull_meV_per_atom": 343, "magnetic_order": "none"}, "notes_on_the_results": {"notes": ["By Löwdin's projections, Br's p orbital along the axis of Vzz holds 1.21 electrons, and the two across it 1.95 each on average. These counts move charge from anions to cations, so they compare only between sites with like neighbours, and to about 0.03 electron. In our tests such counts followed large changes of a gradient, but not always those of about 10%.", "Where the asymmetry is near 1, Vzz's sign and axis say little.", "The remaining notes are on the crystal's structure and ground state.", "Its volume ends 6% smaller than in the measured structure from which it began. The calculation leaves out thermal and zero-point expansion.", "In our tests on crystals of molecules, so narrow a gap in r²SCAN+rVV10 was typically 25 to 40% narrower than HSE06's, which may itself be too narrow."]}, "run_times": {"this_property": ["r²SCAN+rVV10 single point with electric field gradients (74 atoms, 54 k-points): 55 s on 16 vCPUs (AMD EPYC).", "r²SCAN+rVV10 single point (74 atoms, 54 k-points): 48 s on 16 vCPUs (Intel Xeon).", "Together these used 27 vCPU-minutes."]}}